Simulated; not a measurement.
{"formula": "ZnGa2O4", "space_group": "Fd-3m", "property": "the optical frequencies, with the atoms that move in each", "method": {"name": "lattice dynamics at Γ, starting from the crystal as relaxed in PBE+D3", "program": "our DFT code", "run_in": "PBE+D3", "as_run": ["Our DFT code calculated the vibrations at Γ by perturbation theory in PBE+D3, for the relaxed crystal."], "in_general": "The harmonic frequencies at the zone centre of the primitive cell are calculated in the ground state's own method and magnetic order, for a metal or an insulator. They leave out the longitudinal shift, anharmonicity and the rest of the zone, so they can't show that a crystal is stable. Against 15 or more crystals' measurements, r²SCAN's and HSE06's highest frequency was typically 2 or 3% off, more if soft. Our DFT code gives the force constants, or VASP the forces on displaced atoms, from which our own scripts take them. The scripts impose the crystal's symmetry and the acoustic sum rule, and find the modes."}, "notes": ["Our DFT code calculated the vibrations at Γ by perturbation theory in PBE+D3, for the relaxed crystal."], "structure": {"origin_choice": 2, "cell": {"a": 8.395}, "sites": [["Zn", "8a", 0.125, 0.125, 0.125], ["Ga", "16d", 0.5, 0.5, 0.5], ["O", "32e", 0.2614, 0.2614, 0.2614]], "relaxed_in": "PBE+D3", "starting_structure": "a calculated one from the Materials Project"}, "values": {"lowest_optical_vibration_at_Γ_in_cm⁻¹": 125, "highest_vibration_at_Γ_without_the_longitudinal_shift_in_cm⁻¹": 677}, "notes_on_the_results": {"notes": ["Optical vibrations at Γ in cm⁻¹, each with the element that has the largest share of its kinetic energy: 125 (×3, 94% Ga), 165 (×3, 54% Zn), 177 (×3, 95% Zn), 206 (×2, 99% Ga), 316 (×3, 100% O), 318 (×3, 69% Ga), 349 (×2, 100% O), 377 (×3, 66% O), 388 (99% Ga), 402 (×3, 94% O), 444 (×3, 95% O), 527 (×2, 99% O), 535 (×3, 91% O), 576 (×3, 99% O), 665 (99% O), 677 (100% O). In a polar crystal these are the transverse frequencies.", "Each element's frequency in cm⁻¹, if one of its atoms moved in every primitive cell, all in step, with the other atoms held, as a root mean square over sites and directions: Zn 202, Ga 253 and O 461. The root mean square of all the frequencies at Γ, with the three acoustic ones as zero, is 382 cm⁻¹."]}, "run_times": {"this_calculation": ["Our DFT code, PBE+D3 DFPT Γ-point phonons with their ground state (14 atoms, 5×5×5 k-mesh): 33 s on 16 vCPUs (Intel Xeon)."]}}